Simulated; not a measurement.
{"formula": "ScMnZn11", "space_group": "C2/m", "property": "plasma frequency and Fermi velocity", "method": {"name": "r²SCAN", "program": "The DFT code and BoltzTraP2 26.3.1", "known_error": "In our tests on 28 metals, its plasma frequencies missed the measured ones by 13% in the median and were mostly too high, most of all in the magnets Fe and FeSn, at 1.7 and 2.6 times the measured."}, "notes": ["BoltzTraP2 interpolated the bands from 7042 irreducible k-points. The sums over the Fermi surface are at 300 K, without spin–orbit coupling, averaged over magnetic domains. The plasma frequency is Drude's, unscreened. All electrons are taken to have one mean free path λ, which isn't calculated. Correlations that make electrons heavier are left out.", "These are the figures of the magnetic order that is given, and can change much with that order.", "The remaining notes are on the crystal's structure and ground state.", "r²SCAN can give a metal moments that are too large, or that the real one lacks, and can choose the wrong order."], "caution": "The crystal's structure or ground state is in some doubt; see the notes after the results.", "structure": {"cell": {"a": 5.09, "b": 12.307, "c": 6.63, "beta": 111.85}, "sites": [["Sc", "2a", 0, 0, 0], ["Mn", "2c", 0, 0, 0.5], ["Zn", "2d", 0, 0.5, 0.5], ["Zn", "4e", 0.25, 0.25, 0], ["Zn", "8j", 0.1087, 0.3924, 0.214], ["Zn", "8j", 0.1653, 0.1746, 0.3507]], "relaxed_in": "r²SCAN", "starting_structure": "a calculated one from the Alexandria database"}, "values": {"plasma_frequency_eV": 3.47, "rms_fermi_velocity_1e5_m_per_s": 5.42, "resistivity_times_mean_free_path_1e-16_ohm_m2": 24.4, "lowest_plasma_frequency_eV": 3.08, "highest_plasma_frequency_eV": 4.0, "resistivity_times_mean_free_path_along_best_axis_1e-16_ohm_m2": 19.8, "resistivity_times_mean_free_path_along_worst_axis_1e-16_ohm_m2": 28.9}, "ground_state": {"method": "r²SCAN", "program": "dft", "energy_above_hull_meV_per_atom": 24, "magnetic_order": "antiferromagnetic"}, "notes_on_the_results": {"notes": ["The plasma frequency is 4.00 eV at 14° from [10−1], 3.25 at 2° from [101] and 3.08 along b, with a root mean square of 3.47. On their own k-mesh, these sums have 0.23 states per eV and atom at the Fermi level.", "The resistivity times λ is 19.8 × 10⁻¹⁶ Ω m² at 13° from [10−1], 26.2 at 3° from [101] and 28.9 along b, with a harmonic mean of 24.4.", "The remaining notes are on the crystal's structure and ground state.", "A non-collinear magnetic order, of which none was calculated, is likely to be lower."]}, "run_times": {"this_property": ["r²SCAN single point with band energies, 22 runs (26 atoms, 280 k-points, spin-polarised): from 2.3 min (bands at 442 k-points) to 5.8 min (bands at 624 k-points) on 16 vCPUs (AMD EPYC), summing to 92 min.", "BoltzTraP2, band interpolation and Boltzmann transport, 4 runs (26 atoms, 14 bands): from 5 s (123 irreducible k-points) to 30 s (2,498 irreducible k-points) on 4 vCPUs, summing to 48 s.", "BoltzTraP2, band interpolation and Boltzmann transport (26 atoms, 14 bands, 7,042 irreducible k-points): 4.0 min on 32 vCPUs (AMD EPYC).", "Together these used 27 vCPU-hours."]}}